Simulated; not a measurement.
{"formula": "BaCaSe2", "space_group": "P6_3/mmc", "property": "refractive index and optical absorption", "method": {"name": "r²SCAN+rVV10 by independent particles, moved to HSE06's gap, without excitons, local fields, phonons or spin–orbit coupling", "program": "dft", "known_error": "In our tests on 54 crystals with direct gaps over 1.2 eV, it missed the refractive index measured below the gap by 3% on average, while Abbe numbers were about a quarter too high, and absorption near the edge was often only half the measured."}, "notes": ["The onsets share the error of HSE06's gap. In our tests on 150 semiconductors to which it gave 1 to 4 eV, HSE06 missed the measured gap by 0.3 eV on average, and was up to about 1 eV too narrow in ionic ones.", "The remaining notes are on the crystal's structure and ground state.", "The gap in r²SCAN+rVV10 is typically 20 to 30% too narrow, by our tests."], "values": {"refractive_index_at_long_wavelengths": 2.25, "electronic_permittivity": 5.04, "refractive_index_at_589_nm": 2.37, "refractive_index_at_589_nm_by_polarisation": {"across c": 2.34, "along c": 2.43}, "birefringence_at_long_wavelengths": 0.059, "birefringence_at_589_nm": 0.093, "abbe_number": 13, "onset_of_direct_absorption_at_1_per_μm_eV": 3.36, "onset_above_band_gap_eV": 0.76, "onset_of_direct_absorption_at_10_per_μm_eV": 3.51, "direct_absorption_at_589_nm_per_μm": 0, "efficiency_of_an_ideal_solar_cell_0.5_μm_thick_by_direct_absorption_percent": 1.4}, "structure": {"cell": {"a": 4.357, "c": 14.788}, "sites": [["Ba", "2c", "1/3", "2/3", 0.25], ["Ca", "2a", 0, 0, 0], ["Se", "4f", "1/3", "2/3", 0.6109]], "relaxed_in": "r²SCAN+rVV10", "starting_structure": "a calculated one from the Alexandria database"}, "ground_state": {"method": "r²SCAN+rVV10", "program": "dft", "energy_above_hull_meV_per_atom": 59, "magnetic_order": "none"}, "notes_on_the_results": {"notes": ["Every transition is moved up by 0.58 eV, which makes the least direct gap 3.36 eV, as in HSE06. The band gap in HSE06 is 2.60 eV, and without phonons nothing is absorbed between the two.", "The transition across r²SCAN+rVV10's least direct gap, at M, is allowed: its Kane energy 2|p|²/m is 1.38 eV, as a mean over polarisations (0.00 across c and 4.1 along c).", "Some polarisation reaches 1 per μm at 3.36 eV, and at 3.50 eV all of them do, a spread of 0.14 eV. By axis, it is first reached at 3.50 eV across c and 3.36 eV along c.", "Up to 10 eV, the mean ε₂, smoothed by 0.1 eV, has peaks of 4.0 at 4.1 eV and 8.9 at 6.9 eV.", "Sunlight (AM1.5G) offers 5.0 mA/cm² above the band gap of 2.60 eV, of which a film 500 nm thick on a mirror, with no reflection at its front, absorbs 0.7 by direct transitions. With only the radiative loss of a perfect absorber with that gap, a film's efficiency would be 1.4%. With so indirect a gap a real film also absorbs with a phonon's help, as silicon does, and could be far more efficient."]}, "run_times": {"this_property": ["HSE06 single point with band energies (8 atoms, 54 k-points, bands at 2 k-points): 26 s on 16 vCPUs (AMD EPYC).", "r²SCAN+rVV10 single point with independent-particle optics (8 atoms, 98 k-points, 115 bands, k·p interpolation between the k-points): 41 s on 4 vCPUs (AMD EPYC).", "r²SCAN+rVV10 single point with independent-particle optics (8 atoms, 98 k-points, 1 k-point for the optics, 39 empty bands): 15 s on 4 vCPUs (AMD EPYC).", "Together these used 11 vCPU-minutes."]}}